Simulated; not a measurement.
{"formula": "Y2Ga2Al3", "space_group": "C2/m", "property": "electric field gradients and quadrupole couplings", "method": {"name": "r²SCAN", "program": "dft", "known_error": "In our tests on 74 crystals, 83 quadrupole couplings of various elements lay typically 10% from the measured ones, and within 25% four times in five, though small ones can be far off."}, "notes": ["The gradients are for atoms at rest. Vzz is the tensor's principal value of largest size. A coupling is the size of eQVzz/h, for the isotope's tabulated quadrupole moment Q (Stone, IAEA, INDC(NDS)-0833, 2021). A site's number counts its element's sites in the structure's order."], "caution": "Some of these results are doubtful; see the notes after them.", "values": {"sites": {"Y": {"Vzz_1e21_V_per_m2": -3.62, "asymmetry": 0.72}, "Ga": {"Vzz_1e21_V_per_m2": 4.72, "asymmetry": 0.1, "isotope": "69Ga", "quadrupole_coupling_size_MHz": 19.5, "highest_NQR_line_MHz": 9.77}, "Al1": {"Vzz_1e21_V_per_m2": -2.97, "asymmetry": 0.66, "Vzz_axis": "at 33° to its shortest bond (to Ga)", "isotope": "27Al", "quadrupole_coupling_size_MHz": 10.5, "highest_NQR_line_MHz": 2.95}, "Al2": {"Vzz_1e21_V_per_m2": -0.48, "asymmetry": 0.87, "Vzz_axis": "at 78° to its shortest bond (to Ga)", "isotope": "27Al", "quadrupole_coupling_size_MHz": 1.71, "highest_NQR_line_MHz": 0.462}}}, "structure": {"cell": {"a": 10.443, "b": 4.159, "c": 6.55, "beta": 100.65}, "sites": [["Y", "4i", 0.38, 0, 0.6722], ["Ga", "4i", 0.0931, 0, 0.651], ["Al", "2a", 0, 0, 0], ["Al", "4i", 0.3036, 0, 0.1357]], "relaxed_in": "r²SCAN", "starting_structure": "a calculated one from the Alexandria database"}, "ground_state": {"method": "r²SCAN", "program": "dft", "energy_above_hull_meV_per_atom": 60, "magnetic_order": "none"}, "notes_on_the_results": {"notes": ["By Löwdin's projections, Al1's p orbital along the axis of Vzz holds 0.78 electrons, and the two across it 0.65 each on average; Al2's p orbital along the axis of Vzz holds 0.79 electrons, and the two across it 0.68 each on average. These counts move charge from anions to cations, so they compare only between sites with like neighbours, and to about 0.03 electron. In our tests an imbalance of under 0.2 electron followed the gradient poorly.", "At Y and Ga, a coarser mesh of k-points may change the gradient by up to a quarter, or by 0.04 × 10²¹ V/m² where it is small.", "Where the asymmetry is near 1, Vzz's sign and axis say little."]}, "run_times": {"this_property": ["r²SCAN single point with electric field gradients, 2 runs (7 atoms): 11 s (1,470 k-points) and 18 s (3,300 k-points) on 16 vCPUs (AMD EPYC).", "r²SCAN single point (7 atoms, 672 k-points): 9 s on 16 vCPUs (AMD EPYC).", "Together these used 10 vCPU-minutes."]}}